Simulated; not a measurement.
{"formula": "NaB3O3(OH)4", "space_group": "C2/c", "property": "elastic stiffness", "method": {"name": "r²SCAN, from the stresses under strains of about 1% with the atoms relaxed, at 0 K", "program": "dft", "known_error": "In our tests of r²SCAN on semiconductors and insulators without moments, the bulk modulus was typically 6% from the measured one (167 crystals), and the shear modulus 4%, mostly too high (57)."}, "notes": ["The constants are the independent ones, in Voigt's notation, with x along a and y in the plane of a and b.", "The first three moduli are a polycrystal's, as Hill's means of Reuss's and Voigt's bounds, and they give the sound speeds and the Debye temperature. The hydrostatic bulk modulus is a single crystal's, in the limit of zero pressure. The minimum conductivity is Cahill's estimate of what vibrations alone would carry in the same solid fully disordered, at high temperature, and isn't the crystal's.", "An elastically stable crystal can still have unstable vibrations.", "The remaining notes are on the crystal's structure and ground state.", "The gap in r²SCAN is typically 20 to 30% too narrow, by our tests."], "structure": {"cell": {"a": 18.327, "b": 9.848, "c": 6.261, "beta": 104.21}, "sites": [["Na", "8f", 0.173, 0.2377, 0.1028], ["H", "8f", 0.0519, 0.0792, 0.9733], ["H", "8f", 0.0591, 0.4422, 0.0017], ["H", "8f", 0.1956, 0.4337, 0.8309], ["H", "8f", 0.2493, 0.3839, 0.45], ["B", "8f", 0.0215, 0.3012, 0.5163], ["B", "8f", 0.097, 0.1011, 0.5008], ["B", "8f", 0.1587, 0.3288, 0.5538], ["O", "8f", 0.0295, 0.16, 0.5183], ["O", "8f", 0.0501, 0.3436, 0.9946], ["O", "8f", 0.0805, 0.3833, 0.5165], ["O", "8f", 0.1009, 0.0364, 0.9802], ["O", "8f", 0.1562, 0.1807, 0.4946], ["O", "8f", 0.1952, 0.4002, 0.4044], ["O", "8f", 0.1991, 0.3389, 0.7839]], "relaxed_in": "r²SCAN", "starting_structure": "a measured one from the Crystallography Open Database"}, "values": {"bulk_modulus_GPa": 36.1, "shear_modulus_GPa": 17.7, "young_modulus_GPa": 45.7, "poisson_ratio": 0.29, "elastically_stable": true, "elastic_constants_GPa": {"C11": 95.7, "C12": 27.3, "C13": 9.7, "C22": 101, "C23": 20.3, "C33": 44.4, "C44": 10.9, "C55": 9.4, "C66": 19.8, "C15": -2.2, "C25": 2.6, "C35": -0.1, "C46": 1.8}, "density_g_per_cm3": 2.08, "hydrostatic_bulk_modulus_GPa": 32.8, "bulk_modulus_bounds_GPa": [32.8, 39.5], "shear_modulus_bounds_GPa": [15.2, 20.3], "universal_anisotropy_index": 1.9, "bulk_over_shear_modulus": 2.04, "young_moduli_along_x_y_z_GPa": [87.0, 84.9, 40.1], "linear_compressibilities_along_x_y_z_per_TPa": [7.38, 4.06, 19.1], "longitudinal_sound_speed_km_per_s": 5.36, "transverse_sound_speed_km_per_s": 2.92, "mean_sound_speed_km_per_s": 3.26, "debye_temperature_K": 464, "minimum_lattice_thermal_conductivity_W_per_m_K": 1.4}, "measured": ["Measured: density 2.037 g/cm³ (ameghinite, single crystal, calculated from X-ray cell).", "Measured: density 2.03 g/cm³ (ameghinite, single crystal)."], "ground_state": {"method": "r²SCAN", "program": "dft", "energy_above_hull_meV_per_atom": 0, "magnetic_order": "none"}, "run_times": {"this_property": ["r²SCAN relaxation in a fixed cell for the elastic constants, 9 runs (60 atoms, 36 k-points): from 30 s (4 steps) to 92 s (6 steps) on 16 vCPUs (Intel Xeon), summing to 8.8 min."]}}